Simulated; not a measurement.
{"formula": "Cs2KFeF6", "space_group": "Fm-3m", "property": "surface energy and band edges", "of": {"face": "(1 1 0)", "termination": "2 F, with Cs2KFeF2 at 1.38 Å beneath it as cut"}, "method": {"name": "r²SCAN+U (U = 2.5 eV on Fe) on a slab, with HSE06 for the band edges that are marked so", "program": "dft", "known_error": "Magnets with a gap are untested, and on ten faces of other crystals ionisation energies were on average 0.8 eV too low in r²SCAN and 0.4 eV off in HSE06, and up to 1.7 and 1.1 too low. No slab in those tests had a U."}, "notes": ["The slab was started in the crystal's magnetic order, and no other was tried at the face.", "The band edges are the crystal's own, and leave out the face's states in the gap.", "The moments are sizes, for each element's outermost atoms, however deep those lie. Each is within a sphere whose radius is about 0.4 of its atom's shortest bond, so a change in that bond at the face changes the value by that alone.", "The cut breaks 20.7 Cs–F (3.21 Å) and 6.9 K–F (2.57 Å) bonds per nm², for the two new faces together.", "With a U, the d or f electrons at a face may have several states, and no other was sought.", "The slab is bare and stoichiometric. A learned potential (PET-OMat) chose its cut and starting positions, from which r²SCAN+U relaxed it, with its middle held. A reconstruction may have been missed.", "The remaining notes are on the crystal's structure and ground state.", "In our tests on five chlorides and bromides, the gap in r²SCAN with a U was up to 1.5 eV too narrow. We have tested no fluoride, whose gap may be several eV too narrow.", "r²SCAN+U can choose the wrong magnetic order, or give one to a crystal that really has none."], "caution": "The crystal's structure or ground state is in some doubt; see the notes after the results.", "values": {"surface_energy_J_per_m2": 0.4, "ionisation_energy_eV": 7.25, "electron_affinity_eV": 3.26, "ionisation_energy_hse06_eV": 8.2, "electron_affinity_hse06_eV": 2.88, "gap_at_face_eV": 3.37, "filled_surface_states_above_valence_top_eV": 0.61, "tensile_surface_stress_averaged_over_directions_N_per_m": 0.1, "outer_atoms_move_out_from_slab_middle_A": {"F": -0.18}, "moment_within_spheres_of_topmost_atoms_μB": {"Fe": 4.04}, "their_moment_within_spheres_in_the_crystal_μB": {"Fe": 4.1}}, "structure": {"cell": {"a": 9.044}, "sites": [["Cs", "8c", 0.25, 0.25, 0.25], ["K", "4a", 0, 0, 0], ["Fe", "4b", 0.5, 0.5, 0.5], ["F", "24e", 0.2844, 0, 0]], "relaxed_in": "r²SCAN+U (U = 2.5 eV on Fe)", "starting_structure": "a calculated one from the Materials Project", "slab": {"atoms": 60, "thickness_A": 19.2, "surface_cell": {"a": 6.4, "b": 9.04, "gamma": 90.0}}}, "ground_state": {"method": "r²SCAN+U", "program": "dft", "energy_above_hull_meV_per_atom": 0, "magnetic_order": "ferromagnetic", "kind_of_order_is_decided_in_this_method": false}, "notes_on_the_results": {"notes": ["The remaining notes are on the crystal's structure and ground state.", "The magnetic order is undecided, since the lowest states are too close to rank with confidence.", "The gap depends on the order: in r²SCAN+U and on the same k-points, another state, with opposed spins and no net moment, has a gap that is 0.09 eV wider."]}, "run_times": {"this_property": ["The learned potential PET-OMat, first guess at the structure, which DFT may not use (10 atoms): 9 s on 4 vCPUs (AMD EPYC).", "The learned potential PET-OMat, screening and relaxations of candidate slabs, 3 runs (at most 96 atoms): from 48 s (1 face) to 2.4 min (7 faces) on 16 vCPUs (AMD EPYC), summing to 5.1 min.", "r²SCAN+U single point, 10 runs (spin-polarised, cell with vacuum): from 24 s (30 atoms, 16 k-points) to 64 s (60 atoms, 8 k-points) on 16 vCPUs (AMD EPYC), summing to 6.5 min.", "r²SCAN+U single point, 6 runs (spin-polarised): from 17 s (10 atoms, 96 k-points) to 50 s (40 atoms, 4 k-points, cell with vacuum) on 4 vCPUs (AMD EPYC), summing to 3.1 min.", "r²SCAN+U relaxation in a fixed cell, 8 runs (spin-polarised, cell with vacuum): from 19 s (30 atoms, 9 k-points, 4 steps) to 61 s (60 atoms, 6 k-points, 5 steps) on 16 vCPUs (AMD EPYC), summing to 5.3 min.", "r²SCAN+U single point with band energies, 4 runs (spin-polarised, cell with vacuum): from 74 s (50 atoms, 16 k-points, bands at 10 k-points) to 1.9 min (60 atoms, 12 k-points, bands at 14 k-points) on 16 vCPUs (AMD EPYC), summing to 6.1 min.", "r²SCAN+U single point with band energies, 2 runs (10 atoms, bands at 1 k-point, spin-polarised): 7 s (3×3×3 k-mesh) and 9 s (4×4×4 k-mesh) on 4 vCPUs (AMD EPYC).", "HSE06 single point with band energies (10 atoms, 3×3×3 k-mesh, bands at 3 k-points, spin-polarised): 12 s on 16 vCPUs (AMD EPYC).", "HSE06 single point, 4 runs (4 k-points, spin-polarised, cell with vacuum): from 53 s (30 atoms) to 2.0 min (40 atoms) on 16 vCPUs (AMD EPYC), summing to 5.3 min.", "Together these used 7.9 vCPU-hours.", "These runs were for 4 cuts of its faces together."]}}